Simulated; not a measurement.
{"formula": "Zr9S2", "space_group": "I4_1/amd", "property": "surface energy and work function", "of": {"face": "(0 0 1)", "terminations": ["half a plane of Zr, with 4 S at 0.34 Å beneath it as cut", "half a plane of Zr, with 2 Zr at 0.71 Å and 2 Zr at 1.08 Å beneath it as cut"]}, "method": {"name": "r²SCAN on a slab", "program": "dft", "known_error": "In our r²SCAN tests, work functions were 0.2 eV too low on average and up to 0.7 (37 faces of 16 crystals), and five elements' mean surface energies within 21% of measurement; compounds' are untested."}, "notes": ["The surface stress is rough: in our test on one face of a metal, it went from 0.8 to 1.9 N/m with the mesh and the thickness.", "The cut leaves half of one plane on each side, and a face that ends in a whole plane can have very different values.", "The cut breaks 33.2 Zr–Zr (3.05 to 3.77 Å) and 14.5 Zr–S (2.58 to 2.77 Å) bonds per nm², for the two new faces together.", "The slab's two sides differ, so its energy and stress are their means, and any pair of numbers is in the order of the terminations.", "The slab is bare and stoichiometric. A learned potential (PET-OMat) chose its cut and starting positions, from which r²SCAN relaxed it, with its middle held. A reconstruction may have been missed, and no other thickness was tried."], "values": {"mean_surface_energy_J_per_m2": 1.53, "work_function_eV": [3.67, 3.56], "mean_tensile_surface_stress_averaged_over_directions_N_per_m": 1.9, "outer_atoms_move_out_from_slab_middle_A": [{"Zr": -0.39}, {"Zr": -0.45}]}, "structure": {"origin_choice": 2, "cell": {"a": 9.814, "c": 19.215}, "sites": [["Zr", "8e", 0, 0.25, 0.0089], ["Zr", "16f", 0.1785, 0, 0], ["Zr", "16h", 0, 0.03, 0.8572], ["Zr", "16h", 0, 0.0782, 0.5702], ["Zr", "16h", 0, 0.1039, 0.3009], ["S", "16g", 0.2721, 0.5221, 0.875]], "relaxed_in": "r²SCAN", "starting_structure": "a measured one from the Crystallography Open Database", "slab": {"atoms": 88, "thickness_A": 19.2, "surface_cell": {"a": 9.81, "b": 9.81, "gamma": 90.0}}}, "ground_state": {"method": "r²SCAN", "program": "dft", "energy_above_hull_meV_per_atom": 0, "magnetic_order": "none"}, "notes_on_the_results": {"notes": ["Another cut of this face gives 1.5 J/m², as the mean of its two sides."]}, "run_times": {"this_property": ["The learned potential PET-OMat, first guess at the structure, which DFT may not use (44 atoms): 11 s on 4 vCPUs (AMD EPYC).", "The learned potential PET-OMat, screening and relaxations of candidate slabs, 4 runs: from 61 s (at most 112 atoms, 1 face) to 5.8 min (at most 183 atoms, 7 faces) on 16 vCPUs (AMD EPYC), summing to 12 min.", "r²SCAN relaxation in a fixed cell, 6 runs (88 atoms, 16 k-points, cell with vacuum): from 4.9 min (6 steps) to 6.9 min (7 steps) on 16 vCPUs (AMD EPYC), summing to 34 min.", "r²SCAN single point, 10 runs: from 77 s (44 atoms, 250 k-points) to 6.6 min (88 atoms, 30 k-points, cell with vacuum) on 16 vCPUs (AMD EPYC), summing to 34 min.", "Together these used 21 vCPU-hours.", "These runs were for 6 cuts of its faces together."]}}